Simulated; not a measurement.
{"formula": "ScPdAu", "space_group": "I4mm", "property": "plasma frequency and Fermi velocity", "method": {"name": "r²SCAN", "program": "The DFT code and BoltzTraP2 26.3.1", "known_error": "In our tests on 28 metals, its plasma frequencies missed the measured ones by 13% in the median and were mostly too high, most of all in the magnets Fe and FeSn, at 1.7 and 2.6 times the measured."}, "notes": ["BoltzTraP2 interpolated the bands from 338 irreducible k-points. The sums over the Fermi surface are at 300 K, without spin–orbit coupling. The plasma frequency is Drude's, unscreened. All electrons are taken to have one mean free path λ, which isn't calculated. Correlations that make electrons heavier are left out."], "structure": {"cell": {"a": 3.465, "c": 8.779}, "sites": [["Sc", "2a", 0, 0, 0], ["Pd", "2a", 0, 0, 0.3436], ["Au", "2a", 0, 0, 0.6679]], "relaxed_in": "r²SCAN", "starting_structure": "a calculated one from the Alexandria database"}, "values": {"plasma_frequency_eV": 4.52, "rms_fermi_velocity_1e5_m_per_s": 5.03, "resistivity_times_mean_free_path_1e-16_ohm_m2": 13.0, "lowest_plasma_frequency_eV": 4.42, "highest_plasma_frequency_eV": 4.73, "resistivity_times_mean_free_path_along_best_axis_1e-16_ohm_m2": 11.3, "resistivity_times_mean_free_path_along_worst_axis_1e-16_ohm_m2": 14.0}, "ground_state": {"method": "r²SCAN", "program": "dft", "energy_above_hull_meV_per_atom": 21, "magnetic_order": "none"}, "notes_on_the_results": {"notes": ["The plasma frequency is 4.42 eV in the ab plane and 4.73 along c, with a root mean square of 4.52. On their own k-mesh, these sums have 0.54 states per eV and atom at the Fermi level.", "The resistivity times λ is 14.0 × 10⁻¹⁶ Ω m² in the ab plane and 11.3 along c, with a harmonic mean of 13.0."]}, "run_times": {"this_property": ["r²SCAN single point with band energies, 3 runs (3 atoms, 864 k-points): from 7 s (bands at 153 k-points) to 16 s (bands at 320 k-points) on 4 vCPUs (AMD EPYC), summing to 34 s.", "BoltzTraP2, band interpolation and Boltzmann transport, 2 runs (3 atoms, 2 bands): 8 s (153 irreducible k-points) and 10 s (338 irreducible k-points) on 4 vCPUs (AMD EPYC).", "Together these used 3.5 vCPU-minutes."]}}